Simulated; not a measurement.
{"formula": "NaMgNpCl6", "space_group": "P-31c", "property": "relaxed structure and formation energy", "method": {"name": "r²SCAN+rVV10", "program": "dft", "known_error": "On compounds of Pa to Cm in our tests, with or without rVV10, it missed over 50 measured formation enthalpies by 0.07 to 0.08 eV per atom and 147 volumes by 2.2% on average."}, "notes": ["A learned potential took the relaxation's first steps, and DFT finished it. No distortion of lower symmetry was looked for, except any that an order of spins or orbitals brings, so the crystal may be unstable against one.", "The values with spin–orbit coupling rest on a further run, with no atom moved and the spins started along c. All the others leave it out. With Pa to Cm we haven't tested the coupling's effect on the formation energy against measurement, and it can differ much between functionals and between programs.", "The hull is built from a list of measured and predicted phases of these elements, in the same method. Most of those were relaxed by a learned potential and then loosely by DFT, which in a few left the potential's cell as it was.", "In our tests the cohesive energies of Th to Cm missed by up to 1 eV per atom.", "The formation energy is relative to bcc Na, hcp Mg, α-Np and Cl₂ molecules.", "Our list of phases has no other structure of this formula, so none was compared.", "A partly filled 5f shell has several states in r²SCAN, and a calculation can end in one that is up to 0.1 eV per atom above the lowest, with another gap and another ranking of the magnetic orders.", "The moments on neptunium are the spins alone, without the orbital moment, which opposes the spin and is usually as large or larger. The real moments on neptunium, and their order, may be quite different, or they may vanish.", "Neptunium has no stable isotope, so this crystal is radioactive.", "With spin–orbit coupling a gap in r²SCAN+rVV10 is usually too narrow, so it needn't be nearer the real one than the gap without.", "r²SCAN+rVV10 can choose the wrong magnetic order, or give one to a crystal that really has none."], "caution": "Some of these results are doubtful; see the notes after them.", "structure": {"cell": {"a": 6.764, "c": 11.797}, "sites": [["Na", "2b", 0, 0, 0], ["Mg", "2c", "1/3", "2/3", 0.25], ["Np", "2d", "2/3", "1/3", 0.25], ["Cl", "12i", 0.0283, 0.3631, 0.1293]], "relaxed_in": "r²SCAN+rVV10", "before_relaxation": {"source": "a calculated one from the Alexandria database", "space_group": "P-31c", "cell": {"a": 6.811, "c": 12.437}, "sites": [["Na", "2b", 0, 0, 0], ["Mg", "2c", "1/3", "2/3", 0.25], ["Np", "2d", "2/3", "1/3", 0.25], ["Cl", "12i", 0.0238, 0.3658, 0.1334]]}}, "values": {"formation_energy_eV_per_atom": -2.281, "energy_above_hull_meV_per_atom": 65, "cohesive_energy_eV_per_atom": 4.03, "band_gap_eV": 1.99, "gap_is_direct": false, "least_direct_gap_eV": 2.01, "density_g_per_cm3": 3.53, "volume_Å3_per_atom": 25.97, "magnetic_order": "ferromagnetic", "kind_of_order_is_decided_in_this_method": false, "net_moment_μB_per_formula_unit": 4.0, "formation_energy_with_spin_orbit_eV_per_atom": -2.254, "band_gap_with_spin_orbit_eV": 1.82, "dimensions_of_bonding": 3, "is_polar": false, "nearest_neighbours_Å": {"Mg–Cl": 2.5, "Np–Cl": 2.75, "Na–Cl": 2.81}, "neighbours": {"Na": "6 Cl at 2.81 Å [NaCl₆ octahedron, angles 87 to 93°]", "Mg": "6 Cl at 2.50 Å [MgCl₆ octahedron]", "Np": "6 Cl at 2.75 Å [NpCl₆ octahedron, angles 79 to 96°]", "Cl": "1 Mg at 2.50 Å, 1 Np at 2.75 Å and 1 Na at 2.81 Å"}, "shortest_distances_of_other_pairs_Å": {"Mg–Np": 3.91}, "lowest_mixture_of_other_formulas": [{"formula": "NpCl3", "space_group": "P6_3/m", "share_of_atoms": 0.444, "formation_energy_eV_per_atom": -2.533, "structure_is_from": "the Materials Project"}, {"formula": "MgCl2", "space_group": "R-3m", "share_of_atoms": 0.278, "formation_energy_eV_per_atom": -2.229, "structure_is_from": "the Materials Project"}, {"formula": "Na6MgCl8", "space_group": "Fm-3m", "share_of_atoms": 0.278, "formation_energy_eV_per_atom": -2.165, "structure_is_from": "the Materials Project"}], "energy_above_that_mixture_meV_per_atom": 65}, "notes_on_the_results": {"notes": ["The lowest orders that were compared lie within 1 meV per magnetic atom of each other, so in this method the crystal would order only below about 10 K, if at all, unless other pairs of spins couple more strongly.", "Through its 6 Cl, Na shares corners with 6 Mg and 6 Np. Through its 6 Cl, Mg shares edges with 3 Np, and corners with 6 Na. Through its 6 Cl, Np shares edges with 3 Mg, and corners with 6 Na.", "The magnetic order is undecided, since the lowest states are too close to rank with confidence.", "The band gap is indirect, from Γ to H. Both edges of the gap belong to the majority spin. The least direct gap within one spin lies at a point near k = (0.67, −0.33, 0.45). r²SCAN puts the filled 5f levels of neptunium too high and the empty ones too low, so the real gap may be much wider than r²SCAN's, as it was by 1.5 to 2 eV in our tests of three dioxides. Here k is in the reciprocal axes of the conventional cell.", "A run with spin–orbit coupling can settle in several states, so it was started both afresh and from the saved density of a run without the coupling. The start from the density gives the values with the coupling, since it ended 26 meV per Np atom below the fresh start, which had a gap of 1.84 eV. These starts can't rule out a still lower state. Each run that read the density was on the DFT code, and its time includes a repeat of the run that saved it."]}, "run_times": {"relaxation_and_ground_state": ["The learned potential PET-OMat, first guess at the structure, which DFT may not use (18 atoms): 7 s on 4 vCPUs (Intel Xeon).", "r²SCAN+rVV10 single point, 4 runs (18 atoms, spin-polarised): from 64 s (18 k-points, light settings) to 2.3 min (32 k-points) on 4 vCPUs (Intel Xeon), summing to 6.0 min.", "r²SCAN+rVV10 single point, 6 runs (spin-polarised): from 19 s to 65 s (both of those: 36 atoms, 16 k-points, light settings) on 16 vCPUs, summing to 3.6 min.", "r²SCAN+rVV10 relaxation (18 atoms, 32 k-points, spin-polarised, 7 steps): 2.5 min on 16 vCPUs (Intel Xeon).", "r²SCAN+rVV10 single point with band energies, 3 runs (18 atoms, spin-polarised): from 55 s (18 k-points, bands at 12 k-points) to 1.7 min (144 k-points, bands at 25 k-points) on 16 vCPUs (Intel Xeon), summing to 3.8 min.", "r²SCAN+rVV10+SOC single point with band energies, 2 runs (18 atoms, 18 k-points): 62 s (bands at 12 k-points) and 15 min (with a search for the band edges over many further k-points) on 16 vCPUs.", "r²SCAN+rVV10+SOC single point with band energies, 2 runs (18 atoms, 18 k-points): 6.1 min (bands at 12 k-points) and 30 min (with a search for the band edges over many further k-points) on 4 vCPUs (Intel Xeon).", "Together these used 9.9 vCPU-hours."]}}